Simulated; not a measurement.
{"material": "amorphous SiO₂/largely crystalline HfO₂ with an oxide layer of 75% Ta and 25% B", "family": "dipole layers between amorphous silica and largely crystalline hafnia", "design": {"dopant": "Ta", "codopant": "B", "share": 25}, "added_cations_1e14_per_cm2": {"B": 1.81, "Ta": 5.44}, "method": "Learned potentials made this structure. NEP89 quenched the two films, and PET-MAD relaxed them, and then, with every mass set to 25 u, melted the middle of the stack at 5000 K, held it at 3200 K for 4.5 ps, cooled it to 1400 K in 9 ps and then to 100 K, and relaxed it. r²SCAN at 500 eV (PAW, Γ point, dipole correction) then relaxed it for up to 12 steps, towards 0.12 eV/Å. Atoms tagged 0 stayed where the potentials put them, and those tagged 2 moved as one body. The undoped stacks' and crystalline oxides' values were calculated beforehand in the DFT code, with the same PAW files. A threshold shift is the vacuum step of a blank, which is the same stack with a layer of HfO₂, less this stack's.", "check_against_measurements": "This method missed its check: for six elements, differences between mean shifts were 0.32 V off, where 0.25 was allowed and predicting no change gives 0.44. That supports a large change's direction, and not its size. The other quantities are unchecked.", "limits": "There is no silicon channel, gate metal or fixed charge, and the layer was put at the interface by hand. The potentials have no explicit long-range electrostatics. PET-MAD's energies favour large dipoles more than r²SCAN's do, so it probably exaggerates differences between layers. The slab's free faces can set its gap. The melt's height is fixed by an assumed volume for each oxide, which the added thickness mostly repeats.", "note": "This is one small glass. Its step scatters from glass to glass by 0.6 to 1.2 V, depending on the layer, so only the mean of many is a prediction. A state's shares are as the DFT code divides it among the atoms, and another division would give other shares.", "zero_of_the_shifts": "The blank only adds HfO₂ to HfO₂, which should shift nothing, yet its vacuum step lies 0.26 ± 0.05 V from that of the stack with no layer, for an unknown cause. So the zero of these shifts is unsure by about that much, and those from the blank were mostly more negative than the measured ones. This layer's mean shift is negative from the blank and positive from the stack with no layer, so the calculation doesn't show which way it moves a threshold.", "threshold_shift_of_all_cells_V": {"mean": -0.189, "standard_error": 0.071, "cells": 127, "mean_from_the_stack_with_no_layer": 0.075}, "r2SCAN": {"vacuum_step_hafnia_less_silica_eV": -0.799, "slab_gap_eV": 3.734, "highest_filled_state_shares": {"O": 0.95, "Si": 0.0, "Hf": 0.05, "Ta": 0.0, "B": 0.0}, "lowest_empty_state_shares": {"O": 0.34, "Si": 0.04, "Hf": 0.01, "Ta": 0.61, "B": 0.0}, "threshold_shift_V": -1.041, "largest_force_left_eV_per_angstrom": 0.113, "dopants": {"B": {"effective_coordination_number": 2.99, "oxygen_bond_angstrom": 1.377, "share_of_its_oxygens_on_Si": 0.0, "share_of_its_oxygens_on_Hf": 0.5}, "Ta": {"effective_coordination_number": 5.02, "oxygen_bond_angstrom": 1.937, "share_of_its_oxygens_on_Si": 0.23, "share_of_its_oxygens_on_Hf": 0.63}}, "Si_O_Si_bridges": 43, "oxygens_on_one_Si": 10, "O_O_bonds": 0}, "structure_from_the_learned_potentials": {"cell_angstrom": [10.5, 10.5, 30.0], "elements": "O Si O Si O O Si Si O Si O Si O O O O Si O O O O Si Si O O O Si O O O O O Si O O O O Si O O O O Si O O Si Si Si O O O Si O O Si O O O O O O Si Si O O O O O Si Si Si Si O Hf O O Hf O O O Hf Hf O O O Hf O Hf O Hf O O Hf O O O O Hf O O O O O Hf Hf O O Hf Hf O O Hf Hf O Hf O O Hf O O O O O O O O Hf O Hf O Hf O O O O O O Hf O O O Hf Hf Hf O O O Ta O O B O O O O Ta O O O Ta O O O Ta O B O Ta O Ta", "tags": "00111000011111000101011110011001010101110110101111110011011000000000001111222222211212111121222212111111212122222222212111122221112212121111211111111111111111111111111111", "positions_angstrom": [[10.264, 2.8, 5.62], [2.263, 7.018, 7.165], [4.697, 4.803, 13.023], [8.332, 3.201, 12.778], [3.857, 8.771, 10.273], [3.798, 2.827, 8.41], [10.419, 5.594, 7.66], [8.931, 3.667, 6.129], [3.517, 6.931, 6.162], [4.576, 9.354, 11.59], [5.784, 2.049, 9.866], [4.277, 2.654, 9.91], [8.888, 5.718, 16.489], [5.123, 8.838, 14.972], [2.628, 7.058, 8.745], [5.298, 7.05, 7.985], [6.586, 6.3, 8.578], [10.483, 0.327, 10.982], [7.691, 7.498, 8.643], [8.788, 6.678, 10.894], [1.378, 5.684, 6.981], [4.765, 9.997, 16.088], [5.319, 3.395, 13.725], [9.691, 2.506, 18.686], [3.56, 10.244, 12.508], [4.754, 1.205, 6.468], [3.985, 2.627, 6.805], [7.928, 0.501, 9.924], [7.742, 8.3, 17.245], [5.816, 10.239, 8.439], [1.142, 0.468, 6.25], [5.064, 8.129, 12.453], [9.658, 3.0, 8.69], [5.911, 0.6, 15.942], [2.437, 2.69, 6.257], [9.379, 2.551, 10.165], [10.167, 6.987, 8.437], [7.49, 5.856, 11.474], [1.79, 1.668, 12.866], [5.197, 3.345, 15.295], [7.506, 3.908, 5.343], [1.364, 8.387, 10.745], [6.326, 0.506, 9.777], [3.308, 9.922, 7.56], [8.526, 1.648, 12.299], [5.055, 7.336, 6.398], [0.415, 9.535, 10.076], [9.037, 7.461, 9.505], [6.472, 5.801, 10.149], [8.141, 4.372, 11.694], [9.449, 8.936, 9.876], [3.546, 4.979, 11.836], [1.452, 8.335, 6.656], [1.031, 9.946, 8.657], [2.728, 7.624, 10.245], [3.305, 1.623, 10.711], [5.306, 8.948, 6.174], [3.157, 6.434, 11.277], [5.797, 10.268, 11.106], [5.923, 6.235, 5.533], [10.247, 4.506, 8.842], [1.723, 9.815, 7.235], [6.281, 4.722, 6.104], [6.855, 5.044, 7.593], [4.933, 3.802, 6.176], [8.547, 2.899, 7.512], [9.44, 5.187, 6.439], [0.447, 2.175, 8.105], [0.943, 2.064, 6.536], [4.836, 10.209, 7.133], [3.298, 1.306, 12.301], [9.074, 1.141, 10.87], [9.409, 0.028, 18.815], [6.114, 2.349, 16.794], [0.624, 6.365, 24.594], [0.619, 8.807, 24.656], [9.374, 2.419, 24.233], [2.37, 6.414, 22.635], [4.12, 6.364, 24.592], [2.371, 1.167, 22.651], [2.37, 7.66, 24.224], [4.411, 4.342, 18.828], [8.926, 8.246, 19.854], [9.37, 9.139, 22.842], [4.701, 6.425, 18.515], [5.873, 2.419, 24.233], [4.138, 0.423, 20.892], [2.446, 2.017, 16.72], [3.534, 7.854, 20.245], [2.267, 6.308, 20.545], [5.868, 6.418, 22.634], [2.46, 4.567, 19.372], [0.623, 5.001, 23.117], [2.371, 3.885, 22.836], [7.622, 8.807, 24.657], [0.622, 3.563, 24.652], [6.041, 8.549, 20.135], [9.371, 7.663, 24.226], [4.155, 2.818, 17.534], [6.343, 4.351, 17.641], [7.314, 6.466, 18.992], [6.913, 3.201, 13.53], [1.952, 1.988, 18.697], [0.365, 8.842, 19.318], [4.121, 10.253, 23.133], [0.612, 7.539, 20.788], [9.374, 6.415, 22.638], [9.257, 6.369, 20.505], [7.622, 10.255, 23.136], [5.873, 3.889, 22.838], [7.623, 1.121, 24.61], [2.372, 2.416, 24.234], [0.621, 10.253, 23.134], [9.375, 3.885, 22.834], [7.625, 5.001, 23.115], [0.625, 1.12, 24.61], [4.119, 8.805, 24.654], [9.298, 1.396, 20.532], [4.123, 1.119, 24.609], [1.014, 4.115, 17.358], [10.143, 8.13, 17.343], [5.072, 3.088, 20.088], [0.67, 2.388, 20.75], [5.872, 9.143, 22.846], [7.625, 3.564, 24.648], [5.872, 1.171, 22.651], [5.871, 7.661, 24.224], [3.115, 7.685, 16.494], [7.365, 9.441, 19.082], [9.955, 5.311, 18.91], [4.121, 5.001, 23.117], [2.37, 9.14, 22.842], [7.53, 5.527, 21.116], [9.372, 1.166, 22.652], [2.14, 3.289, 15.088], [7.62, 6.366, 24.588], [7.768, 2.551, 20.759], [0.316, 6.018, 17.096], [0.547, 5.016, 20.993], [4.221, 5.406, 20.945], [4.121, 3.562, 24.65], [6.066, 1.494, 20.556], [2.264, 0.857, 20.363], [5.835, 6.652, 20.487], [4.11, 4.085, 10.625], [3.352, 0.362, 16.064], [2.104, 4.42, 12.425], [3.489, 8.145, 18.344], [1.678, 7.081, 18.535], [0.591, 10.296, 20.896], [2.681, 6.891, 15.463], [2.241, 9.706, 18.878], [6.855, 6.409, 12.861], [4.835, 9.31, 17.611], [4.415, 2.233, 13.012], [1.186, 3.28, 13.57], [8.101, 2.288, 16.404], [1.451, 6.324, 15.482], [7.695, 10.476, 20.938], [9.425, 1.24, 17.146], [0.509, 1.488, 16.281], [9.07, 10.017, 16.326], [9.78, 3.474, 13.584], [5.354, 7.176, 14.07], [3.558, 6.66, 14.41], [8.99, 8.775, 16.894], [6.603, 0.88, 18.643], [0.671, 3.724, 19.286], [6.211, 6.46, 15.629], [7.21, 6.013, 17.185]]}, "structure_after_r2SCAN": {"cell_angstrom": [10.5, 10.5, 30.0], "elements": "O Si O Si O O Si Si O Si O Si O O O O Si O O O O Si Si O O O Si O O O O O Si O O O O Si O O O O Si O O Si Si Si O O O Si O O Si O O O O O O Si Si O O O O O Si Si Si Si O Hf O O Hf O O O Hf Hf O O O Hf O Hf O Hf O O Hf O O O O Hf O O O O O Hf Hf O O Hf Hf O O Hf Hf O Hf O O Hf O O O O O O O O Hf O Hf O Hf O O O O O O Hf O O O Hf Hf Hf O O O Ta O O B O O O O Ta O O O Ta O O O Ta O B O Ta O Ta", "tags": "00111000011111000101011110011001010101110110101111110011011000000000001111222222211212111121222212111111212122222222212111122221112212121111211111111111111111111111111111", "positions_angstrom": [[10.264, 2.8, 5.62], [2.263, 7.018, 7.165], [4.668, 4.751, 13.046], [8.257, 3.13, 12.739], [3.921, 8.696, 10.291], [3.798, 2.827, 8.41], [10.419, 5.594, 7.66], [8.931, 3.667, 6.129], [3.517, 6.931, 6.162], [4.611, 9.293, 11.621], [5.772, 2.013, 9.897], [4.261, 2.608, 9.911], [8.734, 5.356, 16.518], [4.892, 8.574, 15.041], [2.628, 7.058, 8.745], [5.298, 7.05, 7.985], [6.586, 6.3, 8.578], [10.473, 0.312, 10.962], [7.691, 7.498, 8.643], [8.758, 6.595, 10.878], [1.378, 5.684, 6.981], [4.49, 9.738, 16.134], [5.263, 3.295, 13.703], [9.532, 2.117, 18.732], [3.556, 10.196, 12.481], [4.754, 1.205, 6.468], [3.985, 2.627, 6.805], [7.932, 0.47, 9.862], [7.579, 7.869, 17.273], [5.816, 10.239, 8.439], [1.142, 0.468, 6.25], [5.048, 8.063, 12.507], [9.658, 3.0, 8.69], [5.628, 0.347, 15.954], [2.437, 2.69, 6.257], [9.381, 2.528, 10.158], [10.167, 6.987, 8.437], [7.44, 5.792, 11.458], [1.732, 1.612, 12.761], [5.084, 3.13, 15.259], [7.506, 3.908, 5.343], [1.407, 8.395, 10.747], [6.325, 0.474, 9.791], [3.308, 9.922, 7.56], [8.441, 1.582, 12.244], [5.055, 7.336, 6.398], [0.427, 9.514, 10.079], [9.032, 7.424, 9.52], [6.431, 5.784, 10.129], [8.046, 4.282, 11.639], [9.468, 8.879, 9.938], [3.502, 4.925, 11.853], [1.452, 8.335, 6.656], [1.031, 9.946, 8.657], [2.751, 7.596, 10.253], [3.275, 1.536, 10.635], [5.306, 8.948, 6.174], [3.131, 6.378, 11.273], [5.833, 10.206, 11.12], [5.923, 6.235, 5.533], [10.247, 4.506, 8.842], [1.723, 9.815, 7.235], [6.281, 4.722, 6.104], [6.855, 5.044, 7.593], [4.933, 3.802, 6.176], [8.547, 2.899, 7.512], [9.44, 5.187, 6.439], [0.447, 2.175, 8.105], [0.943, 2.064, 6.536], [4.836, 10.209, 7.133], [3.243, 1.243, 12.229], [9.057, 1.105, 10.834], [9.253, -0.365, 18.862], [5.919, 2.09, 16.76], [0.467, 5.947, 24.62], [0.462, 8.389, 24.682], [9.217, 2.001, 24.259], [2.213, 5.996, 22.662], [3.963, 5.946, 24.619], [2.214, 0.749, 22.678], [2.213, 7.242, 24.251], [4.258, 4.01, 18.804], [8.758, 7.822, 19.878], [9.213, 8.721, 22.869], [4.511, 6.1, 18.492], [5.716, 2.001, 24.259], [3.982, 0.076, 20.893], [2.182, 1.765, 16.752], [3.362, 7.454, 20.272], [2.116, 5.919, 20.57], [5.711, 6.0, 22.661], [2.304, 4.181, 19.395], [0.466, 4.584, 23.144], [2.214, 3.467, 22.862], [7.465, 8.389, 24.684], [0.464, 3.146, 24.678], [5.872, 8.152, 20.156], [9.214, 7.245, 24.252], [3.939, 2.534, 17.475], [6.144, 4.062, 17.586], [7.121, 6.045, 19.007], [6.859, 3.133, 13.527], [1.788, 1.632, 18.748], [0.187, 8.456, 19.355], [3.964, 9.836, 23.16], [0.449, 7.136, 20.804], [9.217, 5.997, 22.665], [9.108, 5.955, 20.528], [7.465, 9.837, 23.162], [5.716, 3.472, 22.864], [7.466, 0.704, 24.637], [2.215, 1.999, 24.26], [0.464, 9.836, 23.16], [9.218, 3.467, 22.86], [7.468, 4.583, 23.141], [0.468, 0.702, 24.636], [3.962, 8.387, 24.68], [9.148, 0.99, 20.581], [3.966, 0.701, 24.635], [0.888, 3.71, 17.37], [9.983, 7.754, 17.353], [5.008, 2.721, 19.974], [0.516, 1.997, 20.806], [5.715, 8.725, 22.872], [7.468, 3.146, 24.674], [5.715, 0.753, 22.678], [5.714, 7.243, 24.251], [2.906, 7.36, 16.502], [7.212, 9.053, 19.141], [9.823, 4.915, 18.922], [3.964, 4.583, 23.143], [2.213, 8.722, 22.869], [7.383, 5.126, 21.14], [9.215, 0.748, 22.679], [1.982, 3.028, 15.084], [7.462, 5.949, 24.615], [7.623, 2.138, 20.829], [0.187, 5.622, 17.129], [0.389, 4.602, 21.017], [4.079, 5.003, 20.938], [3.964, 3.144, 24.676], [5.913, 1.119, 20.57], [2.102, 0.453, 20.384], [5.688, 6.258, 20.53], [4.074, 4.02, 10.658], [3.075, 0.078, 16.102], [2.082, 4.361, 12.46], [3.317, 7.769, 18.355], [1.513, 6.683, 18.549], [0.414, 9.9, 20.934], [2.504, 6.59, 15.443], [2.057, 9.32, 18.939], [6.8, 6.312, 12.842], [4.594, 9.012, 17.634], [4.365, 2.189, 12.908], [1.111, 3.189, 13.535], [7.907, 1.941, 16.435], [1.311, 5.931, 15.479], [7.536, 10.063, 20.964], [9.206, 0.873, 17.194], [0.278, 1.132, 16.323], [8.836, 9.643, 16.392], [9.704, 3.394, 13.528], [5.201, 6.978, 14.072], [3.369, 6.475, 14.361], [8.821, 8.385, 16.926], [6.476, 0.473, 18.681], [0.529, 3.318, 19.345], [6.049, 6.181, 15.585], [7.053, 5.722, 17.165]]}, "run_times": ["melt and quench of 2 cells with the learned potential PET-MAD, 64 runs (170 atoms): 2,229 to 7,857 s each on 4 vCPUs (AMD EPYC, Intel Xeon).", "r²SCAN relaxation, 128 runs (170 atoms): 117 to 1,176 s each on 16 vCPUs (AMD EPYC, Intel Xeon).", "HSE06 single point, 4 runs (170 atoms): 427 to 1,407 s each on 16 vCPUs (AMD EPYC, Intel Xeon)."]}